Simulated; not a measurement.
{"formula": "Cr2GaC", "space_group": "P6_3/mmc", "property": "formation and cohesive energy", "units": {"formation energy": "eV per atom", "cohesive energy": "eV per atom"}, "notes": ["These energies are for 0 K, without zero-point motion, and without spin–orbit coupling unless their method names it.", "The starting structure is a calculated one from the Materials Project, with 8 atoms in the primitive cell.", "Each ground state has the lowest of a few collinear magnetic orders, which needn't be the real crystal's.", "A method without structure_from relaxed the crystal itself. Its time sums all of its runs on this crystal, with any search of magnetic orders. A method with structure_from starts from that ground state, whose runs its time leaves out, and so does one with relaxed_again_from, which then relaxes the crystal by its own method. Runs on elements and free atoms, which many crystals share, are mostly left out too. Machines differ, so like runs' times can differ severalfold. K-points are counted before symmetry."], "calculated": {"the local density approximation": [{"method": "LDA", "program": "our DFT code", "notes": ["Its PAW files were made for PBE, and in tests two programs' LDA formation energies typically differed by 0.01 eV per atom, and by 0.02 in oxides."], "values": {"formation energy": -0.217}, "magnetic_order": "none", "vCPU_hours": 0.43, "longest_run": "Our DFT code, LDA single point (16 atoms, 294 k-points, spin-polarised, light settings): 26 s on 4 vCPUs (AMD EPYC)"}], "GGAs": [{"method": "BLYP", "program": "our DFT code", "values": {"formation energy": -0.045}, "magnetic_order": "antiferromagnetic", "vCPU_hours": 0.67, "longest_run": "Our DFT code, BLYP relaxation (8 atoms, 432 k-points, spin-polarised, 9 steps): 38 s on 4 vCPUs (Intel Xeon)"}, {"method": "PBE", "program": "our DFT code", "values": {"formation energy": -0.142}, "magnetic_order": "antiferromagnetic", "vCPU_hours": 0.95, "longest_run": "Our DFT code, PBE single point (8 atoms, 432 k-points, spin-polarised, light settings): 35 s on 16 vCPUs (Intel Xeon)"}, {"method": "PBEsol", "program": "our DFT code", "values": {"formation energy": -0.205}, "magnetic_order": "antiferromagnetic, undecided", "vCPU_hours": 1.0, "longest_run": "Our DFT code, PBEsol relaxation (16 atoms, 180 k-points, spin-polarised, 9 steps): 37 s on 16 vCPUs (AMD EPYC)"}, {"method": "revPBE", "program": "our DFT code", "values": {"formation energy": -0.119}, "magnetic_order": "antiferromagnetic", "vCPU_hours": 1.4, "longest_run": "Our DFT code, revPBE single point (8 atoms, 432 k-points, spin-polarised, light settings): 3.2 min on 4 vCPUs (Intel Xeon)"}, {"method": "RPBE", "program": "our DFT code", "values": {"formation energy": -0.111}, "magnetic_order": "antiferromagnetic", "vCPU_hours": 0.89, "longest_run": "Our DFT code, RPBE single point (16 atoms, 468 k-points, spin-polarised): 38 s on 16 vCPUs (Intel Xeon)"}], "GGAs with dispersion forces": [{"method": "BEEF-vdW", "program": "VASP 6.6.1", "values": {"formation energy": -0.097}, "magnetic_order": "antiferromagnetic"}, {"method": "optB86b-vdW", "program": "VASP 6.6.1", "values": {"formation energy": -0.173}, "magnetic_order": "antiferromagnetic, undecided"}, {"method": "optB88-vdW", "program": "VASP 6.6.1", "values": {"formation energy": -0.139}, "magnetic_order": "antiferromagnetic"}, {"method": "PBE+D3", "program": "our DFT code", "values": {"formation energy": -0.17}, "magnetic_order": "antiferromagnetic", "vCPU_hours": 1.0, "longest_run": "Our DFT code, PBE+D3 relaxation (16 atoms, 224 k-points, spin-polarised, 6 steps): 52 s on 16 vCPUs (AMD EPYC)"}, {"method": "rev-vdW-DF2", "program": "VASP 6.6.1", "values": {"formation energy": -0.165}, "magnetic_order": "antiferromagnetic, undecided"}, {"method": "revPBE+D3", "program": "our DFT code", "values": {"formation energy": -0.181}, "magnetic_order": "antiferromagnetic", "vCPU_hours": 0.8, "longest_run": "Our DFT code, revPBE+D3 single point (16 atoms, 294 k-points, spin-polarised, light settings): 39 s on 4 vCPUs (AMD EPYC)"}, {"method": "rVV10", "program": "VASP 6.6.1", "values": {"formation energy": -0.052}, "magnetic_order": "antiferromagnetic"}, {"method": "vdW-DF-cx", "program": "VASP 6.6.1", "values": {"formation energy": -0.198}, "magnetic_order": "antiferromagnetic, undecided"}, {"method": "vdW-DF2", "program": "VASP 6.6.1", "values": {"formation energy": 0.04}, "magnetic_order": "antiferromagnetic"}, {"method": "vdW-DF3-opt2", "program": "VASP 6.6.1", "values": {"formation energy": -0.169}, "magnetic_order": "antiferromagnetic, undecided"}], "meta-GGAs": [{"method": "LAK", "program": "VASP 6.6.1", "values": {"formation energy": 0.002}, "magnetic_order": "antiferromagnetic"}, {"method": "MS2", "program": "VASP 6.6.1", "notes": ["In our tests on magnetic metals, MS2's runs in VASP on one structure settled in states up to 0.17 eV per atom apart."], "values": {"formation energy": -0.073}, "magnetic_order": "antiferromagnetic"}, {"method": "OFR2", "program": "VASP 6.6.1", "notes": ["In our tests this functional took one or more elements, which it isn't run on, to energies that seem too low by over 0.1 eV per atom. A compound could do the same."], "values": {"formation energy": -0.16}, "magnetic_order": "antiferromagnetic"}, {"method": "revTPSS", "program": "VASP 6.6.1", "notes": ["In our tests this functional took one or more elements, which it isn't run on, to energies that seem too low by over 0.1 eV per atom. A compound could do the same."], "values": {"formation energy": -0.187}, "magnetic_order": "antiferromagnetic"}, {"method": "r²SCAN", "program": "our DFT code", "values": {"formation energy": -0.105, "cohesive energy": 4.46}, "magnetic_order": "antiferromagnetic", "vCPU_hours": 1.6, "longest_run": "Our DFT code, r²SCAN relaxation, with its SCF unconverged (8 atoms, 507 k-points, spin-polarised): 2.5 min on 4 vCPUs (Intel Xeon 6975P-C)"}, {"method": "r²SCAN", "program": "VASP 6.6.1", "values": {"formation energy": -0.105, "cohesive energy": 4.45}, "magnetic_order": "antiferromagnetic"}, {"method": "r²SCAN+D3", "program": "our DFT code", "values": {"formation energy": -0.115}, "magnetic_order": "antiferromagnetic", "vCPU_hours": 1.8, "longest_run": "Our DFT code, r²SCAN+D3 single point (8 atoms, 432 k-points, spin-polarised, light settings): 2.9 min on 4 vCPUs (Intel Xeon)"}, {"method": "r²SCAN+D4", "program": "our DFT code", "values": {"formation energy": -0.121}, "magnetic_order": "antiferromagnetic", "vCPU_hours": 1.9, "longest_run": "Our DFT code, r²SCAN+D4 single point (8 atoms, 432 k-points, spin-polarised, light settings): 3.2 min on 4 vCPUs (Intel Xeon)"}, {"method": "r²SCAN+rVV10", "program": "our DFT code", "values": {"formation energy": -0.12, "cohesive energy": 4.68}, "magnetic_order": "antiferromagnetic", "vCPU_hours": 2.2, "longest_run": "Our DFT code, r²SCAN+rVV10 single point (8 atoms, 432 k-points, spin-polarised, light settings): 3.2 min on 4 vCPUs (Intel Xeon)"}, {"method": "SCAN", "program": "VASP 6.6.1", "values": {"formation energy": -0.081}, "magnetic_order": "antiferromagnetic"}], "hybrid functionals": [{"method": "B3LYP", "program": "our DFT code", "values": {"formation energy": 0.044}, "magnetic_order": "antiferromagnetic", "vCPU_hours": 17, "longest_run": "Our DFT code, B3LYP relaxation (8 atoms, 162 k-points, spin-polarised, 9 steps): 14 min on 16 vCPUs (AMD EPYC)"}, {"method": "HSE06", "program": "our DFT code", "values": {"formation energy": 0.018}, "magnetic_order": "antiferromagnetic", "vCPU_hours": 11, "longest_run": "Our DFT code, HSE06 relaxation (8 atoms, 162 k-points, spin-polarised, 6 steps): 11 min on 16 vCPUs (AMD EPYC)"}, {"method": "HSE06+D3", "program": "our DFT code", "values": {"formation energy": -0.016}, "magnetic_order": "antiferromagnetic", "vCPU_hours": 11, "longest_run": "Our DFT code, HSE06+D3 relaxation (8 atoms, 162 k-points, spin-polarised, 6 steps): 13 min on 16 vCPUs (Intel Xeon)"}, {"method": "HSEsol", "program": "our DFT code", "values": {"formation energy": -0.023}, "magnetic_order": "antiferromagnetic", "vCPU_hours": 9.6, "longest_run": "Our DFT code, HSEsol relaxation (8 atoms, 162 k-points, spin-polarised, 4 steps): 8.9 min on 16 vCPUs (AMD EPYC)"}, {"method": "PBE0", "program": "our DFT code", "values": {"formation energy": 0.03}, "magnetic_order": "antiferromagnetic", "vCPU_hours": 16, "longest_run": "Our DFT code, PBE0 relaxation (8 atoms, 162 k-points, spin-polarised, 5 steps): 30 min on 16 vCPUs (Intel Xeon)"}, {"method": "r²SCAN0", "program": "our DFT code", "values": {"formation energy": 0.032}, "magnetic_order": "antiferromagnetic", "vCPU_hours": 11, "longest_run": "Our DFT code, r²SCAN0 relaxation (8 atoms, 162 k-points, spin-polarised, 6 steps): 9.1 min on 16 vCPUs (Intel Xeon)"}, {"method": "r²SCANh", "program": "our DFT code", "values": {"formation energy": -0.038}, "magnetic_order": "antiferromagnetic", "vCPU_hours": 8.0, "longest_run": "Our DFT code, r²SCANh relaxation (8 atoms, 162 k-points, spin-polarised, 8 steps): 5.9 min on 16 vCPUs (AMD EPYC)"}]}, "without_a_value": [{"methods": ["AM05 in VASP"], "why": "It ran, and gave no value of this that we count. Its report says: Elemental C couldn't be calculated in AM05, so there is no formation energy."}, {"methods": ["PBE+U in our DFT code"], "why": "Our set-up doesn't run it: PBE+U's Hubbard U and elements' energies were fitted to oxides, and don't hold in an alloy."}]}